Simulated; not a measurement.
{"formula": "ZnSe", "space_group": "F-43m", "property": "a dopant's or impurity's charge states, levels and formation energy", "of": {"defect": "Ce on Zn's site"}, "series": ["Guests on Zn's site in ZnSe (F-43m)", "Ce on Zn's site in different crystals"], "results": {"r²SCAN": {"method": {"name": "r²SCAN supercell at one k-point, searched from several starting structures in PBEsol, corrected for its size, and set against HSE06's band edges, with the energies of the states that are stable or nearly so from a larger supercell of 128 atoms", "program": "VASP 6.6.1 for the supercells and the alignment of the band edges, and our DFT code for the host's permittivities, gap in HSE06 and competing phases, with our own scripts for the search, the relaxations and the size correction", "known_error": "Levels of a 4f shell weren't checked against measurement. In r²SCAN, Eu's lay 1.1 and 2.9 eV nearer the valence band, in two crystals, than an empirical model of spectra puts them. Formation energies were checked only for 8 interstitial 3d metals in Si, and were 0.43 eV (16%) from measured ones on average, and mostly too low.", "formation_energies": "They are VASP's, all lowered by 0.04 eV, which is our DFT code's difference from it on single points at a charge of +1, each with its own elements. That is because VASP's PAW files here are lighter."}, "values": {"host_band_gap_in_HSE06_eV": 2.42, "stable_charges": [1, 0], "further_charges_may_be_stable": true, "transition_levels": [{"charges": "+1/0", "above_valence_band_eV": null, "below_conduction_band_eV": null}], "formation_energy_with_fermi_level_at_valence_band_top_eV": {"+2": -2.58, "+1": -2.61, "0": null}, "formation_energy_with_fermi_level_in_mid_gap_eV": -1.4, "growth_for_these_energies": {"chemical_potentials_from_elements_at_0_K_eV": {"Ce": 0.0, "Zn": 0.0}}, "unpaired_electrons": {"+1": 1}}, "bader_charges": {"method": "Bader's partition of r²SCAN's density in our DFT code, on VASP's structures and spins, in units of e. They are usually much smaller than formal charges.", "by_the_cell's_charge": {"+1": {"guest": 1.77, "atom_that_it_replaces": 0.84, "nearest_neighbours": [{"element": "Zn", "count": 1, "mean_charge": 0.81, "in_the_perfect_crystal": 0.84}, {"element": "Se", "count": 4, "mean_charge": -0.92, "in_the_perfect_crystal": -0.84}]}}}, "second_code": {"method": "Our DFT code repeated the stable states in r²SCAN as single points on VASP's structures and spins, with its own PAW files and its own energies of the elements. It then searched each for a lower electronic state, with the spin free and the atoms held. The structures, the band edges, any change in a larger supercell and any hydrogen-like estimate are taken from the first calculation, so those aren't checked.", "formation_energy_from_the_elements_in_mid_gap": {"VASP_eV": -1.36, "dft_eV": -1.4, "difference_as_percent": -3.1}, "search_by_charge": {"+1": "It found no state more than 0.05 eV lower."}}}, "HSE06": {"method": {"name": "HSE06 supercell at one k-point, with the atoms relaxed from where r²SCAN left them after a search in PBEsol, and corrected for its size, with r²SCAN's changes of energy in a larger supercell of 128 atoms", "program": "Our DFT code, after the semilocal runs in VASP 6.6.1, with our own scripts for the search, the relaxations and the size correction", "known_error": "Levels of a 4f shell weren't checked against measurement. In r²SCAN, Eu's lay 1.1 and 2.9 eV nearer the valence band, in two crystals, than an empirical model of spectra puts them."}, "values": {"host_band_gap_eV": 2.42, "stable_charges": [1, 0], "further_charges_may_be_stable": true, "transition_levels": [{"charges": "+1/0", "above_valence_band_eV": null, "below_conduction_band_eV": null}]}}, "DD-RSH-CAM": {"method": {"name": "DD-RSH-CAM supercell at one k-point, with the atoms relaxed from where r²SCAN left them after a search in PBEsol, and corrected for its size, with r²SCAN's changes of energy in a larger supercell of 128 atoms", "program": "Our DFT code, after the semilocal runs in VASP 6.6.1, with our own scripts for the search, the relaxations and the size correction", "known_error": "Levels of a 4f shell weren't checked against measurement. In r²SCAN, Eu's lay 1.1 and 2.9 eV nearer the valence band, in two crystals, than an empirical model of spectra puts them."}, "values": {"host_band_gap_eV": 3.08, "stable_charges": [1, 0], "further_charges_may_be_stable": true, "transition_levels": [{"charges": "+1/0", "above_valence_band_eV": null, "below_conduction_band_eV": null}]}}}, "agreement": "The functionals r²SCAN, HSE06 and DD-RSH-CAM agree that this defect can turn positive (a donor level), and that it is stable at a charge of +1 and 0. A level counts here however deep it is, and needn't dope the crystal. Further charges may be stable in each. No level has a value in two of them. Levels that aren't settled in r²SCAN, HSE06 and DD-RSH-CAM are left out of this comparison, and may differ more. These results aren't independent: the hybrids start from r²SCAN's structures and spins, or from each other's, and try no other charge, and r²SCAN takes HSE06's band edges.", "formation_energy_from_the_elements_in_mid_gap": {"about": "The guest comes from its element at 0 K, and any atom that it replaces returns to its own, so no compound limits their chemical potentials. The Fermi level is in the middle of HSE06's gap, and each method has its own lowest charge there. The elements have r²SCAN's structures and magnetic orders in each method, but for weak moments and moves worth under 0.05 eV, and any change that r²SCAN found in a larger supercell is added in each. Unless it's noted otherwise, the r²SCAN and rev-vdW-DF2 values are VASP's, shifted by our DFT code's difference from it on single points in r²SCAN. The HSE06 value comes from the same code and supercells as its levels, with no dispersion forces. The rev-vdW-DF2 value comes from single points in VASP on r²SCAN's structures and spins, at each charge within 0.5 eV of the lowest in r²SCAN. HSE06's and rev-vdW-DF2's formation energies haven't been checked against measurements.", "r²SCAN": {"program": "VASP, shifted towards our DFT code", "charge": 1, "energy_eV": -1.4}, "HSE06": {"no_value": "It isn't settled in this method."}, "rev-vdW-DF2": {"program": "VASP, shifted towards our DFT code", "charge": 1, "energy_eV": -0.81}, "agreement": {"on_the_sign": "they agree", "spread_eV": 0.59, "spread_as_percent_of_the_mean_size": 53}}, "explaining_quantities": {"about": "These are for the first supercell, and the charges that came out stable, except those whose energy is only an estimate. Each functional relaxes from the last one's structure, and stops once it's predicted to gain under 8 meV more (16 in r²SCAN, after its first step), so distances may be a few hundredths of an Å off its own minimum, or still the last one's. One k-point can split bonds that should be equal, by as much as 6% for a soft centre in a narrow gap, and so a splitting of that size doesn't show a real distortion. A guest's move off its site may be false too. Orbitals are Kohn–Sham ones at the supercell's one k-point, which misses the band edges, and count from that functional's own valence-band top with no correction for the cell's charge, so they aren't transition levels. The nearest atoms needn't all be bonded.", "host_band_edges_on_r²SCAN's_structure_with_the_mean_potentials_aligned": {"r²SCAN": {"valence_band_top_eV": 0.0, "conduction_band_bottom_eV": 1.86}, "HSE06": {"valence_band_top_eV": -0.34, "conduction_band_bottom_eV": 2.08}}, "host_static_permittivity_in_r²SCAN_principal_values": [9.5, 9.5, 9.5], "r²SCAN": {"moments_and_shares": "within VASP's atomic spheres", "nearest_atoms_of_the_replaced_atom_Å": {"Se": [2.45, 2.45, 2.46, 2.46]}, "by_charge": {"+1": {"nearest_atoms_Å": {"Se": [2.76, 2.77, 2.78, 3.16], "Zn": [3.36, 3.37, 3.39]}, "guest_off_its_site_Å": 1.17, "largest_move_of_a_host_atom_Å": 0.47, "the_cell's_moment_μB": 1, "moment_on_the_guest_μB": 0.98, "highest_filled_orbital": {"eV": 0.75, "percent_on_the_guest": 98}, "lowest_empty_orbital": {"eV": 1.73, "percent_on_the_guest": 98}}}}, "HSE06": {"moments_and_shares": "Hirshfeld's and Voronoi's, in our DFT code", "nearest_atoms_of_the_replaced_atom_Å": {"Se": [2.45, 2.45, 2.46, 2.46]}, "by_charge": {"+1": {"is_settled": false, "nearest_atoms_Å": {"Se": [2.76, 2.76, 2.77, 3.09], "Zn": [3.4, 3.4, 3.43]}, "guest_off_its_site_Å": 1.12, "largest_move_of_a_host_atom_Å": 0.49, "the_cell's_moment_μB": 1, "moment_on_the_guest_μB": 1.01, "highest_filled_orbital": {"eV": -0.16, "percent_on_the_guest": 2}, "lowest_empty_orbital": {"eV": 3.42, "percent_on_the_guest": 9}}}}, "DD-RSH-CAM": {"moments_and_shares": "Hirshfeld's and Voronoi's, in our DFT code", "nearest_atoms_of_the_replaced_atom_Å": {"Se": [2.45, 2.45, 2.46, 2.46]}, "by_charge": {"+1": {"is_settled": false, "nearest_atoms_Å": {"Se": [2.75, 2.75, 2.76, 3.12], "Zn": [3.38, 3.38, 3.41]}, "guest_off_its_site_Å": 1.17, "largest_move_of_a_host_atom_Å": 0.5, "the_cell's_moment_μB": 1, "moment_on_the_guest_μB": 1.01, "highest_filled_orbital": {"eV": -0.16, "percent_on_the_guest": 2}, "lowest_empty_orbital": {"eV": 4.03, "percent_on_the_guest": 18}}}}}, "structure": {"host": {"relaxed_in": "r²SCAN", "relaxed_by": "our DFT code", "cell": {"a": 5.667}, "sites": [["Zn", "4a", 0, 0, 0], ["Se", "4c", 0.25, 0.25, 0.25]], "starting_structure": "a measured one from the Crystallography Open Database"}, "defect_in_r²SCAN": {"supercell_vectors_Å": [[-8.5, 0.0, 8.5], [0.0, 8.5, 8.5], [-8.5, 8.5, 0.0]], "the_16_nearest_atoms_from_the_guest_by_charge_Å": {"+1": [["Se", 0.99, -0.97, -2.39], ["Se", -2.4, -0.96, 0.99], ["Se", 0.98, 2.4, 1.0], ["Se", -1.82, 1.85, -1.8], ["Zn", 2.33, -2.29, -0.78], ["Zn", -0.8, -2.29, 2.34], ["Zn", 2.32, 0.81, 2.34], ["Se", 0.69, -3.47, 0.71], ["Se", 3.5, -0.68, 0.71], ["Se", 0.7, -0.69, 3.51], ["Zn", -0.72, -2.22, -3.6], ["Zn", -3.62, -2.21, -0.71], ["Zn", 2.23, 0.75, -3.61], ["Zn", 2.23, 3.63, -0.71], ["Zn", -3.62, 0.75, 2.24], ["Zn", -0.73, 3.63, 2.25]]}}}, "notes": {"on all the methods": ["Charges from +2 to 0 were calculated, in a supercell of 54 atoms whose images lie 12.0 Å apart. There, at one mean-value k-point, away from Γ, VASP relaxed 55 defect structures with PBEsol, and then, with r²SCAN, the best at each charge that the defect held. A relaxation stops, often at its first step in the second functional, once it is predicted to gain under 4 meV more in the first or 8 meV in the second (16 after its first step), and that gain is counted. One that runs out of steps may have up to 50 meV left. The size correction (after Kumagai and Oba) uses a static permittivity of 9.5. Of the structures in PBEsol, 36 began from random distortions, at charges of +2, +1 and 0. Where PBEsol left other forms near the best there, the lowest few were relaxed in r²SCAN too. Last, four in PBEsol began from the best structure of a nearby charge. That stage found no clearly lower state that is counted. Since the first supercell's size can decide between close structures, five more of them, at charges of +2 and +1, were relaxed in r²SCAN in a larger one too. No clearly lower state came of that.", "Only the nearest neighbours are listed, so longer bonds may be left out.", "Every value leaves out spin–orbit coupling, which in r²SCAN narrows the host's gap by 0.12 eV (7%).", "The host was relaxed with its symmetry kept. On a coarser k-mesh that both codes took, VASP's gap with the supercell's PAW files differs from our DFT code's in HSE06 by −0.020 eV (−0.8%), and in DD-RSH-CAM by −0.033 eV (−1.1%).", "DD-RSH-CAM's share of exact exchange comes from the electronic permittivity in r²SCAN, and wasn't made self-consistent. Fitted to the screening in the random-phase approximation on r²SCAN's bands, its inverse range is 1.23 Å⁻¹.", "The search can still miss a lower structure. In 91 settled defects of a random sample, twelve further random starting structures at each charge that they held lowered the least energy at some Fermi level by over 0.1 eV in 11, in r²SCAN's first supercell. The median of those falls was 0.4 eV (17% of the gap), and the largest 1.9 eV. Counting unstable charges too, 27 of 424 states fell by over 0.1 eV. This record's values include no such further random structures.", "To scale any error here, 0.1 eV is 4.1% of this crystal's gap in HSE06. The tests and other runs of ours that the methods' notes cite mostly used earlier builds of the programs."], "on r²SCAN": ["Aligned by the mean electrostatic potential, HSE06's valence-band top lies 0.34 eV below r²SCAN's, and its conduction-band bottom 0.22 eV above r²SCAN's, whose gap is 1.86 eV with the supercell's settings. Unless it is said below, a deep level stays put while those edges move, so its depth changes by that edge's shift.", "With r²SCAN, VASP also relaxed the states that are stable or nearly so in a larger supercell, of 128 atoms whose images lie 16.0 Å apart, and corrected them likewise. That changed their energies by +0.06 eV at +2 and +0.07 eV at +1. The results include those changes, while the structures are the first cell's. Any other charge takes the change of the nearest one that was repeated. Counting from the valence-band top, the first cell alone gave (+1/0) not settled.", "The level (+1/0) isn't given: a further electron may well be held like the one before it, but this method can't show how deeply. It isn't known whether the defect can turn negative.", "At a charge of +1, with one unpaired electron and 97% of the atoms' spin on one Ce, it has 4 Se at 2.76 to 3.16 Å and 1 Zn at 3.36 Å, where Zn had 4 Se at 2.45 Å, and lies 1.2 Å off the site.", "Where Ce has a partly filled d or f shell, its levels are less sure, since r²SCAN misplaces such a shell. Spin–orbit coupling is left out, though it is strong in the f shell of Ce.", "These further numbers aren't settled. By r²SCAN's own states, at +2, +1 and 0, (+1/0) lies 0.28 eV inside the conduction band.", "These numbers aren't settled, and are only for information. With the Fermi level at the valence-band top, the formation energy came out at −0.21 eV or less at a charge of 0. A bound isn't a run's energy, but that of the next charge with a weakly bound carrier added.", "The supercell's shape and volume were held, and the strain around this Ce reaches its images, so the formation energies may be too high or too low.", "HSE06 often makes so wide a gap too narrow, by a few tenths of an eV or, in the widest, by over 2 eV, so levels may lie further from one edge or both than is given, and one just inside the true gap may be missed. The edges' error also passes into the formation energies of charged states, and of those with a shallow or localised carrier.", "The formation energies count from the elements at 0 K, and not from a real growth, since a compound that limits that is held out so that predictions can be checked on it. So they don't tell how readily the defect forms, and may be below zero."], "on HSE06": ["Our DFT code then relaxed the perfect cell and three of the defect's structures in HSE06, on the same lattice. The perfect cell's atoms hardly moved. The valence-band top is the perfect cell's highest level, moved by HSE06's step from its k-point to the true top, and the gap of 2.4 eV is HSE06's by our DFT code.", "At each structure's end our DFT code searched for a lower electronic state, with the net spin free. The atoms were held in that search, so it can miss a state that is lower only once they have moved. At a charge of +2 it found a state 0.07 eV lower, with a net moment of 0.0 μB, which isn't counted, since a carrier is in a band or a wide orbital there, which gains too much by exchange with itself in so small a cell.", "With r²SCAN, VASP also relaxed the states that are stable or nearly so in a larger supercell, of 128 atoms whose images lie 16.0 Å apart, and corrected them likewise. That changed their energies by +0.06 eV at +2 and +0.07 eV at +1. HSE06 wasn't run in that cell, and its energies at those charges are given the same changes. Any other charge takes the change of the nearest one that was repeated.", "As the Fermi level rises through the gap, the defect's charge goes from +1 to 0. (+1/0) isn't settled: at a charge of 0, a further electron may well be held like the one before it, but this method can't show by how much. It isn't known whether the defect can turn negative.", "Counting from the valence-band top, the study from r²SCAN's energies, in the same gap, has (+1/0) not settled.", "At a charge of +1, with one unpaired electron and 99% of the atoms' spin on one Ce, it has 4 Se at 2.76 to 3.09 Å, where Zn had 4 Se at 2.45 Å, and lies 1.1 Å off the site.", "The defect's own relaxation in HSE06 gained 0.04 eV at +2, 0.01 eV at +1 and 0.02 eV at 0.", "Where Ce has a partly filled d or f shell, its levels are less sure, since its starting structures and spins come from semilocal functionals, and a hybrid too can misplace such a shell. Spin–orbit coupling is left out, though it is strong in the f shell of Ce.", "These further numbers aren't settled. By HSE06's own states, at +2, +1 and 0, (+1/0) lies 0.72 eV inside the conduction band.", "HSE06 often makes so wide a gap too narrow, by a few tenths of an eV or, in the widest, by over 2 eV, so levels may lie further from one edge or both than is given, and one just inside the true gap may be missed."], "on DD-RSH-CAM": ["Our DFT code then relaxed the perfect cell and three of the defect's structures in DD-RSH-CAM, on the same lattice. The perfect cell's atoms hardly moved. The valence-band top is the perfect cell's highest level, moved by DD-RSH-CAM's step from its k-point to the true top, and the gap of 3.1 eV is DD-RSH-CAM's by our DFT code. DD-RSH-CAM's share of exact exchange falls from 100% at short range to 16% at long range, which is the inverse of the crystal's electronic permittivity, and is half way between at 0.4 Å.", "At each structure's end our DFT code searched for a lower electronic state, with the net spin free. The atoms were held in that search, so it can miss a state that is lower only once they have moved. For the states that count it found none more than 0.03 eV lower.", "With r²SCAN, VASP also relaxed the states that are stable or nearly so in a larger supercell, of 128 atoms whose images lie 16.0 Å apart, and corrected them likewise. That changed their energies by +0.06 eV at +2 and +0.07 eV at +1. DD-RSH-CAM wasn't run in that cell, and its energies at those charges are given the same changes. Any other charge takes the change of the nearest one that was repeated.", "As the Fermi level rises through the gap, the defect's charge goes from +1 to 0. (+1/0) isn't settled: at a charge of 0, a further electron may well be held like the one before it, but this method can't show by how much. It isn't known whether the defect can turn negative.", "Counting from the valence-band top, the study from r²SCAN's energies, in HSE06's gap of 2.4 eV, has (+1/0) not settled.", "At a charge of +1, with one unpaired electron and 99% of the atoms' spin on one Ce, it has 4 Se at 2.75 to 3.12 Å, where Zn had 4 Se at 2.45 Å, and lies 1.2 Å off the site.", "The defect's own relaxation in DD-RSH-CAM gained 0.13 eV at +2, 0.03 eV at +1 and 0.03 eV at 0.", "Where Ce has a partly filled d or f shell, its levels are less sure, since its starting structures and spins come from semilocal functionals, and a hybrid too can misplace such a shell. Spin–orbit coupling is left out, though it is strong in the f shell of Ce.", "These further numbers aren't settled. By DD-RSH-CAM's own states, at +2, +1 and 0, (+1/0) lies 0.55 eV inside the conduction band."]}, "run_times": ["HSE06 single point, with a search for lower states, in our DFT code (54 atoms): 165 s on 8 vCPUs (AMD EPYC).", "HSE06 relaxation, with a search for lower states, in our DFT code, 4 runs (54 atoms): 67 to 1,637 s each on 8 vCPUs (AMD EPYC).", "HSE06 band edges of the host in our DFT code (2 atoms): 4 s on 16 vCPUs (AMD EPYC).", "DD-RSH-CAM single point, with a search for lower states, in our DFT code (54 atoms): 207 s on 8 vCPUs (AMD EPYC).", "DD-RSH-CAM relaxation, with a search for lower states, in our DFT code, 4 runs (54 atoms): 143 to 5,802 s each on 8 vCPUs (AMD EPYC).", "DD-RSH-CAM band edges of the host in our DFT code (2 atoms): 8 s on 16 vCPUs (AMD EPYC).", "HSE06 single point of a reference in our DFT code, 2 runs (1 to 2 atoms): 15 s each on 8 vCPUs (AMD EPYC).", "r²SCAN single point, with a search for lower states, in our DFT code, 2 runs (54 atoms): 35 to 646 s each on 8 vCPUs (AMD EPYC, AMD EPYC 9755).", "r²SCAN single point of a reference in our DFT code, 2 runs (1 to 2 atoms): 4 to 6 s each on 8 vCPUs (AMD EPYC)."]}